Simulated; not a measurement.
{"formula": "Cs2BiInBr6", "space_group": "P2_1/c", "property": "refractive index and optical absorption", "method": {"name": "r²SCAN+rVV10 by independent particles, moved to HSE06's gap, without excitons, local fields, phonons or spin–orbit coupling", "program": "dft", "known_error": "In our test on PbTe, whose gap spin–orbit coupling nearly closes, this method falsely made it a solar cell of 28% efficiency."}, "notes": ["If p, d or f levels of Bi form a band edge, spin–orbit coupling mixes them, which can shrink the spread between polarisations.", "The onsets share the error of HSE06's gap. In our tests on 56 compounds of Tl, Pb or Bi, HSE06 without spin–orbit coupling missed the measured gap by 0.5 eV on average, and was usually too wide.", "The remaining notes are on the crystal's structure and ground state.", "The ground state's two gaps alone don't show whether spin–orbit coupling has inverted the bands.", "Without spin–orbit coupling, the gap in r²SCAN+rVV10 of a compound of Pb, Bi or Po can be far wider than the real one, as it is in PbTe and Bi₂Te₃.", "With spin–orbit coupling a gap in r²SCAN+rVV10 is usually too narrow, unless the bands are inverted, so it needn't be nearer the real one than the gap without."], "caution": "Some of these results are doubtful; see the notes after them.", "structure": {"cell": {"a": 7.873, "b": 8.494, "c": 14.175, "beta": 124.13}, "sites": [["Cs", "4e", 0.2213, 0.0694, 0.7479], ["Bi", "2a", 0, 0, 0], ["In", "2d", 0.5, 0, 0.5], ["Br", "4e", 0.1547, 0.2124, 0.4699], ["Br", "4e", 0.268, 0.685, 0.4676], ["Br", "4e", 0.301, 0.0045, 0.2412]], "relaxed_in": "r²SCAN+rVV10", "starting_structure": "a calculated one from the Alexandria database"}, "values": {"refractive_index_at_long_wavelengths": 2.28, "electronic_permittivity": 5.18, "refractive_index_at_589_nm": 2.72, "refractive_index_at_589_nm_by_polarisation": {"along a": 2.57, "along b": 2.7, "perpendicular to the ab plane": 2.88}, "birefringence_at_long_wavelengths": 0.127, "birefringence_at_589_nm": 0.308, "abbe_number": null, "onset_of_direct_absorption_at_1_per_μm_eV": 1.56, "onset_above_band_gap_eV": 0.08, "onset_of_direct_absorption_at_10_per_μm_eV": 2.28, "direct_absorption_at_589_nm_per_μm": 7.0, "efficiency_of_an_ideal_solar_cell_0.5_μm_thick_by_direct_absorption_percent": 29.3}, "ground_state": {"method": "r²SCAN+rVV10", "program": "dft", "energy_above_hull_meV_per_atom": 66, "magnetic_order": "none"}, "notes_on_the_results": {"notes": ["Spin–orbit coupling takes much of HSE06's gap, so this spectrum, which lacks it, may be far from the real one.", "Every transition is moved up by 0.28 eV, which makes the least direct gap 1.48 eV, as in HSE06. That is also its band gap.", "The transition across r²SCAN+rVV10's least direct gap, at Γ, is allowed: its Kane energy 2|p|²/m is 2.34 eV, as a mean over polarisations. Another strong transition lies only 0.06 eV higher, and isn't counted.", "Some polarisation reaches 1 per μm at 1.51 eV, and at 1.70 eV all of them do, a spread of 0.19 eV. The first polarisation lies perpendicular to the bc plane and the last along b, 90° apart.", "Up to 8 eV, the mean ε₂, smoothed by 0.1 eV, has peaks of 6.4 at 2.9 eV, 5.2 at 5.0 eV and 2.2 at 6.8 eV.", "Light of 589 nm lies above the direct gap, so the index there is the real part of a complex one, which we haven't tested and which can change fast with the wavelength. The mean index rises by 0.0747 from 656 to 486 nm, for an Abbe number of 23.1, which doesn't count, since the crystal absorbs at or near those wavelengths.", "Sunlight (AM1.5G) offers 29.6 mA/cm² above the band gap of 1.48 eV, of which a film 500 nm thick on a mirror, with no reflection at its front, absorbs 26.9. With only the radiative loss of a perfect absorber with that gap, a film's efficiency would be 29.3%.", "Spin–orbit coupling, which is left out, narrows the least direct gap by 1.01 eV, and may move the onsets by as much. The absorption at 589 nm could then be much stronger. A solar cell's efficiency could be far from this one."]}, "run_times": {"this_property": ["HSE06 single point with band energies (20 atoms, 18 k-points, bands at 3 k-points): 38 s on 32 vCPUs (Intel Xeon).", "r²SCAN+rVV10 single point with independent-particle optics (20 atoms, 24 k-points, 12-point k-mesh for the optics, 219 bands, k·p interpolation between the k-points): 82 s on 16 vCPUs (Intel Xeon).", "r²SCAN+rVV10 single point with independent-particle optics (20 atoms, 24 k-points, 1 k-point for the optics, 35 empty bands): 14 s on 16 vCPUs (AMD EPYC).", "Together these used 46 vCPU-minutes."]}}